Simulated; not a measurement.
{"formula": "SrEuCu2Sn4", "space_group": "Amm2", "property": "relaxed structure and formation energy", "method": {"name": "r²SCAN", "program": "dft", "known_error": "On alloys and other crystals with few anions or none in our tests, it missed measured formation enthalpies by 0.05 eV per atom and volumes by 1.5% on average. Its competing phases and elements may have used any of our builds. Put on one zero, their energies agreed within 0.13 meV per atom in nine of ten, but about one magnetic run in fifty ended in another state."}, "notes": ["A learned potential took the relaxation's first steps, and DFT finished it. No distortion of lower symmetry was looked for, except any that an order of spins or orbitals brings, so the crystal may be unstable against one.", "The values with spin–orbit coupling rest on a further run, with no atom moved and the spins started along c. All the others leave it out.", "The hull is built from a list of measured and predicted phases of these elements, in the same method. Most of those were relaxed by a learned potential and then loosely by DFT, which in a few left the potential's cell as it was.", "In our tests the cohesive energies of 22 transition metals missed by 0.4 eV per atom on average, and a compound carries its elements' errors in proportion.", "The states at the Fermi level are averaged over about 0.1 eV.", "A label such as Cu1 counts that element's sites, in the structure's order.", "Our list of phases has no other structure of this formula, so none was compared.", "So a metal's formation energy can be about 0.1 eV too high for each Sn atom, as our fit to measured intermetallics also finds, with a wide scatter. That changes its energy above the hull only where elemental Sn is a competing phase.", "r²SCAN can choose the wrong magnetic order in a metal."], "values": {"formation_energy_eV_per_atom": -0.476, "energy_above_hull_meV_per_atom": 0, "cohesive_energy_eV_per_atom": 3.58, "band_gap_eV": 0.0, "states_at_fermi_level_per_eV_per_atom": 0.36, "unenhanced_sommerfeld_coefficient_mJ_per_K2_per_mol_of_atoms": 0.86, "density_g_per_cm3": 7.01, "volume_Å3_per_atom": 24.92, "magnetic_order": "antiferromagnetic", "kind_of_order_is_decided_in_this_method": true, "net_moment_μB_per_formula_unit": 0.0, "formation_energy_with_spin_orbit_eV_per_atom": -0.477, "band_gap_with_spin_orbit_eV": 0.0, "states_at_fermi_level_with_spin_orbit_per_eV_per_atom": 0.44, "dimensions_of_bonding": 3, "is_polar": true, "nearest_neighbours_Å": {"Cu–Sn": 2.53, "Eu–Sn": 3.44, "Sr–Sn": 3.45}, "neighbours": {"Sr": "10 Sn (4 at 3.45, 4 at 3.58 and 2 at 3.72 Å) and 4 Cu at 3.47 Å", "Eu": "10 Sn (4 at 3.44, 4 at 3.54 and 2 at 3.70 Å) and 4 Cu at 3.46 Å", "Cu1": "5 Sn (1 at 2.53, 2 at 2.67 and 2 at 2.69 Å) and 4 Eu at 3.46 Å", "Cu2": "5 Sn (1 at 2.57, 2 at 2.69 and 2 at 2.71 Å) and 4 Sr at 3.47 Å", "Sn1 and Sn4": "4 Cu at 2.67 to 2.71 Å, 4 Sn at 3.21 Å, 2 Eu at 3.54 Å and 2 Sr at 3.58 Å [distorted cuboctahedron]", "Sn2": "1 Cu at 2.53 Å, 2 Sn at 2.81 Å, 4 Eu at 3.44 Å and 2 Sr at 3.72 Å", "Sn3": "1 Cu at 2.57 Å, 2 Sn at 2.81 Å, 4 Sr at 3.45 Å and 2 Eu at 3.70 Å"}, "lowest_mixture_of_other_formulas": [{"formula": "EuCuSn2", "space_group": "Cmcm", "share_of_atoms": 0.5, "formation_energy_eV_per_atom": -0.486, "structure_is_from": "the Materials Project"}, {"formula": "SrCuSn2", "space_group": "Cmcm", "share_of_atoms": 0.5, "formation_energy_eV_per_atom": -0.466, "structure_is_from": "the Materials Project"}], "energy_above_that_mixture_meV_per_atom": 0}, "structure": {"cell": {"a": 4.526, "b": 4.559, "c": 19.323}, "sites": [["Sr", "2a", 0, 0, 0], ["Eu", "2b", 0.5, 0, 0.2161], ["Cu", "2a", 0, 0, 0.7827], ["Cu", "2b", 0.5, 0, 0.4321], ["Sn", "2a", 0, 0, 0.357], ["Sn", "2a", 0, 0, 0.652], ["Sn", "2b", 0.5, 0, 0.5653], ["Sn", "2b", 0.5, 0, 0.8562]], "relaxed_in": "r²SCAN", "before_relaxation": {"source": "a calculated one from the Open Quantum Materials Database", "space_group": "Amm2", "cell": {"a": 4.552, "b": 4.55, "c": 19.495}, "sites": [["Sr", "2a", 0, 0, 0], ["Eu", "2b", 0.5, 0, 0.2175], ["Cu", "2a", 0, 0, 0.7821], ["Cu", "2b", 0.5, 0, 0.4328], ["Sn", "2a", 0, 0, 0.357], ["Sn", "2a", 0, 0, 0.6522], ["Sn", "2b", 0.5, 0, 0.5659], ["Sn", "2b", 0.5, 0, 0.8559]]}}, "notes_on_the_results": {"notes": ["The formation energy is relative to fcc Sr (ferromagnetic in r²SCAN, unlike the real metal; the moments lower that metal by about 8 meV per Sr atom), distorted bcc Eu (antiferromagnetic in r²SCAN), fcc Cu and grey Sn."]}, "run_times": {"relaxation_and_ground_state": ["The learned potential PET-OMat, first guess at the structure, which DFT may not use (8 atoms): 11 s on 4 vCPUs (AMD EPYC).", "r²SCAN single point, 4 runs (8 atoms, spin-polarised): from 13 s (48 k-points) to 17 s (196 k-points, light settings) on 4 vCPUs (AMD EPYC), summing to 61 s.", "r²SCAN single point, 8 runs (spin-polarised): from 12 s (16 atoms, 80 k-points, light settings) to 48 s (16 atoms, 288 k-points) on 16 vCPUs (AMD EPYC), summing to 2.4 min.", "r²SCAN relaxation, 4 runs (spin-polarised): from 18 s (8 atoms, 196 k-points, 6 steps) to 80 s (16 atoms, 288 k-points, 5 steps) on 16 vCPUs (AMD EPYC), summing to 2.5 min.", "r²SCAN single point with band energies (16 atoms, 288 k-points, bands at 202 k-points, spin-polarised): 1.9 min on 16 vCPUs (AMD EPYC).", "r²SCAN single point with density of states (16 atoms, 48 k-points, 384-point k-mesh for the density of states, spin-polarised): 36 s on 16 vCPUs (AMD EPYC).", "r²SCAN+SOC single point with density of states (16 atoms, 48 k-points, 384-point k-mesh for the density of states): 83 s on 16 vCPUs (AMD EPYC).", "Together these used 2.4 vCPU-hours."]}}